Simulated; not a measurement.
{"formula": "AgMgGaSe3", "space_group": "Cm", "property": "relaxed structure and formation energy", "method": {"name": "r²SCAN+rVV10", "program": "dft", "known_error": "On compounds with a large volume per atom in our tests, it missed measured formation enthalpies by 0.06 eV per atom and volumes by 1.7% on average. Its competing phases and elements may have used one too. Put on one zero, their energies agreed within 0.13 meV per atom in nine of ten, but about one magnetic run in fifty ended in another state."}, "notes": ["A learned potential took the relaxation's first steps, and DFT finished it. No distortion of lower symmetry was looked for, except any that an order of spins or orbitals brings, so the crystal may be unstable against one.", "The hull is built from a list of measured and predicted phases of these elements, in the same method. Most of those were relaxed by a learned potential and then loosely by DFT, which in a few left the potential's cell as it was.", "In our tests the cohesive energies of 22 transition metals missed by 0.4 eV per atom on average, and a compound carries its elements' errors in proportion.", "A label such as Se1 counts that element's sites, in the structure's order.", "The formation energy is relative to fcc Ag, hcp Mg, α-Ga and trigonal Se.", "Our list of phases has no other structure of this formula, so none was compared.", "r²SCAN+rVV10 puts Cu's and Ag's filled d levels too high, so such a compound's gap is typically 0.6 to 1.1 eV too narrow, and can close."], "structure": {"cell": {"a": 13.7, "b": 4.051, "c": 6.013, "beta": 115.65}, "sites": [["Ag", "2a", 0, 0, 0], ["Mg", "2a", 0.3271, 0, 0.3167], ["Ga", "2a", 0.6588, 0, 0.6695], ["Se", "2a", 0.1665, 0, 0.4377], ["Se", "2a", 0.4977, 0, 0.7179], ["Se", "2a", 0.8182, 0, 0.0538]], "relaxed_in": "r²SCAN+rVV10", "before_relaxation": {"source": "a calculated one, made by putting other elements into a structure from the Materials Project or the Crystallography Open Database and relaxing it with the learned potential PET-OMat", "space_group": "Cm", "cell": {"a": 13.939, "b": 4.188, "c": 5.982, "beta": 115.37}, "sites": [["Ag", "2a", 0, 0, 0], ["Mg", "2a", 0.3285, 0, 0.326], ["Ga", "2a", 0.6611, 0, 0.6791], ["Se", "2a", 0.1668, 0, 0.4439], ["Se", "2a", 0.5001, 0, 0.7302], ["Se", "2a", 0.8213, 0, 0.0667]]}}, "values": {"formation_energy_eV_per_atom": -0.797, "energy_above_hull_meV_per_atom": 37, "cohesive_energy_eV_per_atom": 3.48, "band_gap_eV": 0.74, "gap_is_direct": false, "least_direct_gap_eV": 0.8, "density_g_per_cm3": 4.84, "volume_Å3_per_atom": 25.07, "magnetic_order": "none", "dimensions_of_bonding": 3, "is_polar": true, "nearest_neighbours_Å": {"Ga–Se": 2.35, "Mg–Se": 2.53, "Ag–Se": 2.63}, "neighbours": {"Ag": "4 Se (3 at 2.63 and 1 at 2.65 Å) [AgSe₄ tetrahedron, angles 101 to 114°]", "Mg": "4 Se (1 at 2.53, 2 at 2.54 and 1 at 2.60 Å) [MgSe₄ tetrahedron]", "Ga": "4 Se (1 at 2.35, 1 at 2.40 and 2 at 2.49 Å) [GaSe₄ tetrahedron]", "Se1": "2 Ga at 2.49 Å, 1 Mg at 2.60 Å and 1 Ag at 2.63 Å", "Se2": "1 Ga at 2.35 Å, 1 Mg at 2.53 Å and 2 Ag at 2.63 Å", "Se3": "1 Ga at 2.40 Å, 2 Mg at 2.54 Å and 1 Ag at 2.65 Å"}, "lowest_mixture_of_other_formulas": [{"formula": "AgGaSe2", "space_group": "I-42d", "share_of_atoms": 0.667, "formation_energy_eV_per_atom": -0.515, "structure_is_from": "the Materials Project"}, {"formula": "MgSe", "space_group": "Fm-3m", "share_of_atoms": 0.333, "formation_energy_eV_per_atom": -1.473, "structure_is_from": "the Materials Project"}], "energy_above_that_mixture_meV_per_atom": 37}, "notes_on_the_results": {"notes": ["Through its 4 Se, Ag shares corners with 2 Ag (Ag–Se–Ag 101°), 5 Mg and 5 Ga. Through its 4 Se, Mg shares corners with 5 Ag, 2 Mg (Mg–Se–Mg 106°) and 5 Ga. Through its 4 Se, Ga shares corners with 5 Ag, 5 Mg and 2 Ga (Ga–Se–Ga 109°).", "No moments survive from a start with parallel spins.", "The band gap is indirect, from the zone-boundary point k = (1, 0, 0) to Γ. The least direct gap lies at Γ. Here k is in the reciprocal axes of the conventional cell."]}, "run_times": {"relaxation_and_ground_state": ["The learned potential PET-MAD, first guess at the structure, which DFT may not use (6 atoms): 9 s on 4 vCPUs (Intel Xeon).", "r²SCAN+rVV10 single point, 3 runs (6 atoms): from 15 s (64 k-points, spin-polarised) to 17 s (243 k-points) on 4 vCPUs, summing to 49 s.", "r²SCAN+rVV10 relaxation (6 atoms, 135 k-points, 7 steps): 27 s on 4 vCPUs (Intel Xeon 6975P-C).", "r²SCAN+rVV10 single point with band energies, 2 runs (6 atoms, 144 k-points): 18 s (bands at 283 k-points) and 18 s (bands at 10 k-points) on 4 vCPUs.", "Together these used 8.1 vCPU-minutes."]}}